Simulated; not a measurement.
{"formula": "CaFeZrNbO7", "space_group": "Cc", "property": "effective masses", "method": {"name": "r²SCAN+U without spin–orbit coupling or phonons, as the bare bands' conductivity masses, averaged over each edge's carriers at 300 K", "program": "The DFT code and BoltzTraP2 26.3.1"}, "notes": ["A carrier's mass is the harmonic mean over directions.", "The distance to the next band is the least at one k-point, among the states within 0.1 eV of the edge.", "The moments are held in their order, which a real crystal may have lost at 300 K. Another order, even of nearly the same energy, can halve or double a heavy mass.", "Values are capped at 50 mₑ. A heavier mass is only rough, and the interpolation's noise can make it far too light.", "These masses can depend strongly on the U, and with the same U two codes differed by a quarter in one of our tests. Real carriers in such a crystal may hop as small polarons, which are left out.", "The remaining notes are on the crystal's structure and ground state.", "In our tests on oxides, the gap in r²SCAN with a U missed measured ones by 0.5 eV on average, and was about as often too wide as too narrow.", "r²SCAN+U can choose the wrong magnetic order, or give one to a crystal that really has none."], "caution": "Some of these results are doubtful; see the notes after them.", "values": {"electron_mass_mₑ": "over 50", "electron_masses_by_direction_mₑ": {"along b": 45, "at 5° from a": "over 50", "at 5° from the normal to the ab plane": "over 50"}, "electron_density_of_states_mass_mₑ": 17, "effective_density_of_conduction_states_at_300_K_per_cm3": 1.8e+21, "distance_to_the_next_conduction_band_of_its_spin_eV": 0.0, "hole_mass_mₑ": 2.8, "hole_masses_by_direction_mₑ": {"along b": 0.98, "along [101]": 20, "at 6° from [10−1]": "over 50"}, "hole_density_of_states_mass_mₑ": 5.5, "effective_density_of_valence_states_at_300_K_per_cm3": 3.2e+20, "distance_to_the_next_valence_band_of_its_spin_eV": 0.0}, "structure": {"cell": {"a": 12.781, "b": 7.377, "c": 11.495, "beta": 100.81}, "sites": [["Ca", "4a", 0, 0.1244, 0], ["Ca", "4a", 0.2493, 0.1246, 0.5106], ["Fe", "4a", 0.0837, 0.0824, 0.7556], ["Fe", "4a", 0.3742, 0.3838, 0.7415], ["Zr", "4a", 0.0011, 0.357, 0.5228], ["Zr", "4a", 0.2533, 0.3717, 0.9734], ["Nb", "4a", 0.1254, 0.3737, 0.2481], ["Nb", "4a", 0.3702, 0.1117, 0.2596], ["O", "4a", 0.0171, 0.438, 0.7065], ["O", "4a", 0.0257, 0.1633, 0.2195], ["O", "4a", 0.0951, 0.1376, 0.5995], ["O", "4a", 0.1184, 0.3817, 0.4192], ["O", "4a", 0.1349, 0.373, 0.0844], ["O", "4a", 0.1569, 0.1363, 0.906], ["O", "4a", 0.2346, 0.1757, 0.2905], ["O", "4a", 0.2397, 0.4494, 0.7937], ["O", "4a", 0.3298, 0.4171, 0.567], ["O", "4a", 0.3357, 0.172, 0.0853], ["O", "4a", 0.3364, 0.1273, 0.7185], ["O", "4a", 0.4139, 0.3325, 0.9217], ["O", "4a", 0.4224, 0.0808, 0.4319], ["O", "4a", 0.4396, 0.3665, 0.283]], "relaxed_in": "r²SCAN+U (U = 2.5 eV on Fe)", "starting_structure": "a calculated one from the Materials Project"}, "ground_state": {"method": "r²SCAN+U", "program": "dft", "energy_above_hull_meV_per_atom": 21, "magnetic_order": "antiferromagnetic"}, "notes_on_the_results": {"notes": ["Electrons: 45.1 mₑ along b, 120 at 5° from a and 590 at 5° from the normal to the ab plane, with a harmonic mean of 94. Their density-of-states mass, with all bands and valleys, is 17.1 mₑ. At the edge's own wavevector, the next band of its spin lies 0.02 eV higher. Among the states within 0.1 eV of the edge, that vertical distance falls to zero.", "Holes: 0.98 mₑ along b, 20.4 along [101] and 530 at 6° from [10−1], with a harmonic mean of 2.79. Their density-of-states mass, with all bands and valleys, is 5.47 mₑ. At the edge's own wavevector, the next band of its spin lies 0.04 eV lower. Among the states within 0.1 eV of the edge, that vertical distance falls to zero.", "The magnetic cell is twice as large as the crystal's primitive cell. That folds the bands, so the next band can be the same one, brought from another wavevector.", "The remaining notes are on the crystal's structure and ground state.", "Another structure of this formula, one from the Materials Project in space group C2/c, lies 9 meV per atom below the crystal."], "on_the_method": {"known_error": "We have no test on magnets or on bands as narrow as its electrons', whose masses depend strongly on the functional and the U, and whose real carriers often hop as small polarons."}}, "run_times": {"this_property": ["r²SCAN+U single point with band energies, 10 runs (88 atoms, 48 k-points, spin-polarised): from 2.8 min (bands at 20 k-points) to 20 min (bands at 108 k-points) on 16 vCPUs, summing to 1.8 h.", "BoltzTraP2, band interpolation and Boltzmann transport (88 atoms, 40 bands, 235 irreducible k-points): 6 s on 4 vCPUs (AMD EPYC).", "Together these used 28 vCPU-hours."]}}